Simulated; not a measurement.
{"formula": "Ni3Si2O5(OH)4", "space_group": "P31m", "property": "magnetic ordering temperature, exchange couplings and magnons", "method": {"name": "r²SCAN+U+rVV10 (U = 2.4 eV on Ni) fit to collinear orders' energies, with a classical Monte Carlo", "program": "The DFT code and UppASD 6.0.2", "known_error": "On oxides and fluorides with a U it was mostly too low, and came within a quarter of the measured ordering temperature for 7 of 9 in our first test but only 1 of 11 in a second, where it gave 0.1 to 2 times the measured one, and it was far too high for a ferromagnetic iodide."}, "notes": ["These values belong to the calculated collinear order, which may well not be the real one, and another order would have others.", "The couplings are from the energies of collinear orders, with the relaxed crystal held. 13 runs were made, in cells of up to 36 atoms. The k-meshes have 36 to 81 points.", "The Curie–Weiss temperature is much rougher than an ordering temperature, and can have the wrong sign where couplings compete.", "A coupling's neighbours are the number of such pairs that an atom of its first site has, on average.", "With the same couplings, quantum spins S would have mean-field and Curie–Weiss temperatures (S + 1)/S times as large as these classical ones.", "With a U the couplings and magnons may still be too strong. Classical spins order too low, which can hide that in the temperature.", "The remaining notes are on the crystal's structure and ground state.", "In our tests on oxides of divalent Mn or Ni, the gap in r²SCAN with a U was mostly too narrow, by up to 1.8 eV.", "r²SCAN+U+rVV10 can choose the wrong magnetic order, or give one to a crystal that really has none."], "caution": "Some of these results are doubtful; see the notes after them.", "structure": {"cell": {"a": 5.285, "c": 7.191}, "sites": [["Ni", "3c", 0.3324, 0, 0], ["H", "1a", 0, 0, 0.2855], ["H", "3c", 0.6553, 0, 0.7303], ["Si", "2b", "1/3", "2/3", 0.3819], ["O", "1a", 0, 0, 0.1518], ["O", "2b", "1/3", "2/3", 0.1602], ["O", "3c", 0.5135, 0, 0.4662], ["O", "3c", 0.6657, 0, 0.864]], "relaxed_in": "r²SCAN+U+rVV10 (U = 2.4 eV on Ni)", "starting_structure": "a calculated one from the Materials Project"}, "values": {"curie_temperature_K": 11, "mean_field_temperature_K": 37, "curie_weiss_temperature_K": 37, "model_keeps_the_order": true, "magnon_bandwidth_meV": 15, "mean_spins_with_what_they_induce_μB": {"Ni": 2.0}, "chief_couplings": [{"pair": "Ni–Ni", "distance_Å": 3.05, "neighbours": 4, "J_meV": 2.01}, {"pair": "Ni–Ni", "distance_Å": 3.05, "neighbours": 2, "J_meV": 1.68}, {"pair": "Ni–Ni", "distance_Å": 5.29, "neighbours": 2, "J_meV": 0.05}, {"pair": "Ni–Ni", "distance_Å": 5.29, "neighbours": 4, "J_meV": 0.03}, {"pair": "Ni–Ni", "distance_Å": 6.1, "neighbours": 4, "J_meV": -0.48}]}, "ground_state": {"method": "r²SCAN+U+rVV10", "program": "dft", "energy_above_hull_meV_per_atom": 0, "magnetic_order": "ferromagnetic", "kind_of_order_is_decided_in_this_method": false}, "notes_on_the_results": {"notes": ["They are fitted to E = −Σ J e·e over pairs of unit vectors, so a positive J favours parallel spins. There are 6 couplings, out to 7.2 Å, which take in those of longer bonds. Of the couplings, 1 is too small to tell from none, and taken as none. The fit has no separate term for one bond within that reach, at 6.11 Å, so its coupling is either missing or taken in by others. The fit misses the energies by 0.01 meV per spin, where those energies span 7.8 meV per spin.", "All of one atom's couplings add up to: Ni +9.66 meV.", "In the model this order is stable against every small turn, so no spiral, canting or other order lies lower.", "In one direction its order has next to no stiffness, since its layers or chains are hardly coupled or since couplings cancel, and a lone layer or chain of such spins never quite orders. So the Monte Carlo's figure is only an estimate: the temperature at which the order spreads across the finite sample that was simulated, or across one of its layers. Whether and where the real crystal orders would depend on its anisotropy and on quantum fluctuations, which are left out.", "The magnons are from linear spin-wave theory without anisotropy, and some spins twist almost freely, at least in one direction, so no stiffness is given for the long waves.", "The remaining notes are on the crystal's structure and ground state.", "The magnetic order is undecided, since the lowest states are too close to rank with confidence."]}, "run_times": {"this_property": ["r²SCAN+U+rVV10 single point, 12 runs (spin-polarised): from 7 s (18 atoms, 81 k-points) to 50 s (36 atoms, 36 k-points) on 16 vCPUs, summing to 3.9 min.", "r²SCAN+U+rVV10 single point (18 atoms, 81 k-points, spin-polarised): 27 s on 4 vCPUs (Intel Xeon).", "UppASD, classical Heisenberg Monte Carlo temperature scan with the model's ground state and spin waves (3 spins and 24 couplings per cell, supercells of some thousands of spins): 43 s on 16 vCPUs (Intel Xeon).", "Together these used 76 vCPU-minutes."]}}